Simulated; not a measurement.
{"formula": "Ti2Pd3Sb", "space_group": "C2/m", "property": "relaxed structure and formation energy", "method": {"name": "r²SCAN", "program": "dft", "known_error": "On alloys and other crystals with few anions or none in our tests, it missed measured formation enthalpies by 0.05 eV per atom and volumes by 1.5% on average. Its competing phases and elements may have used any of our builds. Put on one zero, their energies agreed within 0.13 meV per atom in nine of ten, but about one magnetic run in fifty ended in another state."}, "notes": ["A learned potential took the relaxation's first steps, and DFT finished it. No distortion of lower symmetry was looked for, except any that an order of spins or orbitals brings, so the crystal may be unstable against one.", "The values with spin–orbit coupling rest on a further run, with no atom moved and the spins started along c. All the others leave it out.", "The hull is built from a list of measured and predicted phases of these elements, in the same method. Most of those were relaxed by a learned potential and then loosely by DFT, which in a few left the potential's cell as it was.", "In our tests the cohesive energies of 22 transition metals missed by 0.4 eV per atom on average, and a compound carries its elements' errors in proportion.", "The states at the Fermi level are averaged over about 0.1 eV.", "A label such as Ti1 counts that element's sites, in the structure's order.", "The formation energy is relative to ω-Ti (lower in r²SCAN than its usual form), fcc Pd (ferromagnetic in r²SCAN, unlike the real metal; the moments lower that metal by about 10 meV per Pd atom) and rhombohedral Sb.", "Our list of phases has no other structure of this formula, so none was compared.", "r²SCAN can give a metal moments that are too large, or that the real one lacks, and can choose the wrong order."], "caution": "Some of these results are doubtful; see the notes after them.", "structure": {"cell": {"a": 8.772, "b": 4.049, "c": 11.489, "beta": 106.09}, "sites": [["Ti", "2a", 0, 0, 0], ["Ti", "2c", 0, 0, 0.5], ["Ti", "4i", 0.3318, 0, 0.34], ["Pd", "4i", 0.0052, 0, 0.7416], ["Pd", "4i", 0.3297, 0, 0.0819], ["Pd", "4i", 0.338, 0, 0.5742], ["Sb", "4i", 0.3381, 0, 0.8304]], "relaxed_in": "r²SCAN", "before_relaxation": {"source": "a calculated one from the Alexandria database", "space_group": "C2/m", "cell": {"a": 8.882, "b": 4.049, "c": 11.571, "beta": 106.56}, "sites": [["Ti", "2a", 0, 0, 0], ["Ti", "2c", 0, 0, 0.5], ["Ti", "4i", 0.3318, 0, 0.3401], ["Pd", "4i", 0.0061, 0, 0.7407], ["Pd", "4i", 0.3301, 0, 0.082], ["Pd", "4i", 0.3386, 0, 0.5742], ["Sb", "4i", 0.3387, 0, 0.8297]]}}, "values": {"formation_energy_eV_per_atom": -0.535, "energy_above_hull_meV_per_atom": 112, "cohesive_energy_eV_per_atom": 4.57, "band_gap_eV": 0.0, "states_at_fermi_level_per_eV_per_atom": 0.76, "unenhanced_sommerfeld_coefficient_mJ_per_K2_per_mol_of_atoms": 1.78, "density_g_per_cm3": 9.09, "volume_Å3_per_atom": 16.34, "magnetic_order": "ferromagnetic", "kind_of_order_is_decided_in_this_method": false, "net_moment_μB_per_formula_unit": 1.49, "formation_energy_with_spin_orbit_eV_per_atom": -0.531, "band_gap_with_spin_orbit_eV": 0.0, "states_at_fermi_level_with_spin_orbit_per_eV_per_atom": 0.76, "dimensions_of_bonding": 3, "is_polar": false, "nearest_neighbours_Å": {"Ti–Pd": 2.68, "Pd–Sb": 2.81}, "neighbours": {"Ti1": "8 Pd (2 at 2.78, 4 at 2.83 and 2 at 2.98 Å) and 4 Sb at 2.89 Å [cuboctahedron]", "Ti2": "8 Pd (4 at 2.74, 2 at 2.76 and 2 at 2.85 Å) and 4 Ti at 2.85 Å [cuboctahedron]", "Ti3": "8 Pd at 2.68 to 2.96 Å, 2 Ti at 2.85 Å and 2 Sb at 2.92 Å [cuboctahedron]", "Pd1": "5 Ti at 2.76 to 2.98 Å, 3 Sb (1 at 2.81 and 2 at 2.85 Å) and 4 Pd (2 at 2.90 and 2 at 2.95 Å) [cuboctahedron]", "Pd2": "4 Ti (1 at 2.78, 2 at 2.83 and 1 at 2.96 Å), 4 Sb (1 at 2.81, 2 at 2.85 and 1 at 2.91 Å) and 4 Pd (2 at 2.85 and 2 at 2.95 Å) [cuboctahedron]", "Pd3": "7 Ti at 2.68 to 2.85 Å, 4 Pd (2 at 2.82 and 2 at 2.90 Å) and 1 Sb at 2.94 Å [cuboctahedron]", "Sb": "8 Pd at 2.81 to 2.94 Å and 4 Ti (2 at 2.89 and 2 at 2.92 Å) [cuboctahedron]"}, "lowest_mixture_of_other_formulas": [{"formula": "TiPd2", "space_group": "Immm", "share_of_atoms": 0.53, "formation_energy_eV_per_atom": -0.649, "structure_is_from": "the Materials Project"}, {"formula": "Ti3Pd4Sb4", "space_group": "I-42m", "share_of_atoms": 0.389, "formation_energy_eV_per_atom": -0.656, "structure_is_from": "OQMD"}, {"formula": "Ti10PdSb5", "space_group": "I422", "share_of_atoms": 0.081, "formation_energy_eV_per_atom": -0.586, "structure_is_by_analogy": true}], "energy_above_that_mixture_meV_per_atom": 112}, "notes_on_the_results": {"notes": ["Another state ties with parallel spins, which are shown by convention.", "The magnetic order is undecided, since the lowest states are too close to rank with confidence."]}, "run_times": {"relaxation_and_ground_state": ["The learned potential PET-MAD, first guess at the structure, which DFT may not use (12 atoms): 16 s on 4 vCPUs (AMD EPYC).", "r²SCAN single point, 2 runs (12 atoms): 26 s (240 k-points, light settings) and 27 s (54 k-points, spin-polarised) on 4 vCPUs (Intel Xeon).", "r²SCAN single point, 21 runs (spin-polarised): from 11 s (12 atoms, 288 k-points, light settings) to 3.8 min (24 atoms, 144 k-points, light settings) on 16 vCPUs, summing to 19 min.", "r²SCAN relaxation, 2 runs (spin-polarised): 51 s (12 atoms, 225 k-points, 6 steps) and 3.1 min (24 atoms, 288 k-points, 5 steps) on 16 vCPUs (Intel Xeon).", "r²SCAN single point, 2 runs (12 atoms, 240 k-points, spin-polarised, light settings): 25 to 81 s each on 16 vCPUs (Intel Xeon).", "r²SCAN single point with band energies (12 atoms, 576 k-points, bands at 318 k-points, spin-polarised): 68 s on 16 vCPUs (Intel Xeon).", "r²SCAN single point with density of states (12 atoms, 120 k-points, 960-point k-mesh for the density of states, spin-polarised): 42 s on 16 vCPUs (Intel Xeon).", "r²SCAN+SOC single point with density of states (12 atoms, 120 k-points, 960-point k-mesh for the density of states): 2.8 min on 16 vCPUs (Intel Xeon).", "Together these used 7.9 vCPU-hours."]}}